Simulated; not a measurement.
{"formula": "HfCoP", "space_group": "Pnma", "property": "Seebeck coefficient against doping and temperature", "of": {"carriers": "electrons"}, "method": {"name": "Boltzmann equation at a constant relaxation time, on HSE06's bands with spin–orbit coupling, as our own script fitted them to its levels and r²SCAN's", "program": "The DFT code and BoltzTraP2 26.3.1", "known_error": "In our tests on five undoped semimetals at 300 K, it had the wrong sign in two, and missed the measured coefficients by 8 to 79 μV/K, while it gave another, Fe₂VAl, a false gap of about 1 eV. In later tests with the DFT code on ScAs and WSi₂, whose bands overlap by over 1 eV, it had the right signs, and missed their small coefficients by up to 7 μV/K. Our only test on a doped crystal whose bands overlap by over 0.1 eV in r²SCAN was Cu₃SbSe₄, which is really a semiconductor, and there it missed measured coefficients by up to 370 μV/K."}, "notes": ["BoltzTraP2 interpolated the bands from 664 k-points that symmetry leaves distinct, and misses further points near the edges by about 3 meV.", "Each mass is that of one parabolic band with as many electrons and the same conductivity or Seebeck coefficient. Those are of the electrons alone, and count the undoped crystal's own among them.", "The values without an axis are for grains of all orientations side by side.", "While one sign of carrier conducts, the coefficient depends on how the relaxation time changes with energy, and not on its length. The second set of values has scattering in proportion to the density of states, which in doped crystals missed measurements by more, nearly always falling short, and sometimes had the wrong sign. Among undoped semimetals it had the measured sign in CoSi, NbP, NbAs, TaAs and ScAs, but on r²SCAN's bands not in Fe₂VAl.", "Doping only moves the Fermi level in the static crystal's bands, which is crude at 10²¹ per cm³. Phonon drag and polarons are left out, and whether the crystal can be so doped or so heated isn't calculated."], "caution": "Some of these results are doubtful; see the notes after them.", "values": {"net_doping_per_cm3": [1e+18, 1e+19, 1e+20, 1e+21], "seebeck_coefficient_microvolt_per_K": {"300 K": [-28, -29, -37, -23], "600 K": [-35, -36, -45, -45], "900 K": [-39, -40, -47, -61]}, "seebeck_coefficient_with_scattering_by_density_of_states_microvolt_per_K": {"300 K": [-25, -24, -23, -3], "600 K": [-46, -46, -41, -9], "900 K": [-50, -50, -46, -15]}, "seebeck_coefficient_by_axis_microvolt_per_K": {"a": {"300 K": [22, 22, 20, -37], "600 K": [34, 33, 25, -58], "900 K": [22, 21, 12, -66]}, "b": {"300 K": [-27, -28, -36, -24], "600 K": [-34, -36, -45, -45], "900 K": [-38, -39, -45, -59]}, "c": {"300 K": [-81, -82, -75, -18], "600 K": [-83, -83, -84, -40], "900 K": [-76, -76, -78, -62]}}, "conductivity_over_relaxation_time_1e18_per_ohm_m_s": {"300 K": [18, 18, 21, 53], "600 K": [23, 23, 25, 51], "900 K": [30, 30, 31, 50]}, "conductivity_over_relaxation_time_by_axis_1e18_per_ohm_m_s": {"a": {"300 K": [14, 13, 12, 19], "600 K": [14, 14, 13, 19], "900 K": [16, 16, 15, 20]}, "b": {"300 K": [27, 27, 31, 82], "600 K": [35, 35, 37, 79], "900 K": [46, 46, 47, 77]}, "c": {"300 K": [13, 13, 18, 58], "600 K": [20, 21, 23, 56], "900 K": [28, 29, 30, 54]}}, "undoped_seebeck_coefficient_microvolt_per_K": {"300 K": -27, "600 K": -35, "900 K": -39}, "undoped_seebeck_coefficient_with_scattering_by_density_of_states_microvolt_per_K": {"300 K": -25, "600 K": -46, "900 K": -50}, "undoped_seebeck_coefficient_by_axis_microvolt_per_K": {"a": {"300 K": 22, "600 K": 34, "900 K": 22}, "b": {"300 K": -27, "600 K": -34, "900 K": -38}, "c": {"300 K": -81, "600 K": -83, "900 K": -76}}, "undoped_conductivity_over_relaxation_time_1e18_per_ohm_m_s": {"300 K": 18, "600 K": 23, "900 K": 30}, "undoped_conductivity_over_relaxation_time_by_axis_1e18_per_ohm_m_s": {"a": {"300 K": 14, "600 K": 14, "900 K": 16}, "b": {"300 K": 27, "600 K": 35, "900 K": 46}, "c": {"300 K": 13, "600 K": 20, "900 K": 28}}, "undoped_carriers_of_each_sign_per_cm3": {"300 K": 9.2e+19, "600 K": 1.8e+20, "900 K": 3.3e+20}, "fermi_level_above_the_conduction_band_bottom_eV": {"300 K": [0.1, 0.11, 0.14, 0.35], "600 K": [0.13, 0.13, 0.15, 0.35], "900 K": [0.16, 0.16, 0.17, 0.33]}, "conductivity_mass_in_electron_masses": {"300 K": [0.26, 0.27, 0.29, 0.54], "600 K": [0.34, 0.34, 0.35, 0.55], "900 K": [0.43, 0.43, 0.44, 0.6]}, "seebeck_mass_in_electron_masses": {"300 K": [0.77, 0.77, 0.81, 0.78], "600 K": [0.8, 0.8, 0.8, 0.81], "900 K": [0.82, 0.82, 0.82, 0.85]}, "highest_power_factor_over_relaxation_time_1e10_W_per_m_K2_s": {"300 K": 3.5, "600 K": 11, "900 K": 19}, "doping_at_that_power_factor_per_cm3": {"300 K": 2e+20, "600 K": 7e+20, "900 K": 1e+21}, "seebeck_coefficient_at_that_power_factor_microvolt_per_K": {"300 K": -37, "600 K": -51, "900 K": -61}, "overlap_of_these_bands_eV": 0.26}, "structure": {"cell": {"a": 6.241, "b": 3.652, "c": 7.049}, "sites": [["Hf", "4c", 0.0199, 0.25, 0.1832], ["Co", "4c", 0.1382, 0.25, 0.5619], ["P", "4c", 0.273, 0.25, 0.8855]], "relaxed_in": "r²SCAN", "starting_structure": "a calculated one from the Materials Project"}, "ground_state": {"method": "r²SCAN", "program": "dft", "energy_above_hull_meV_per_atom": 0, "magnetic_order": "none"}, "notes_on_the_results": {"notes": ["The bands are r²SCAN's, corrected by a fit to HSE06's own levels at 54 k-points. Near the edges the fit misses a point that is left out of it by about 10 meV, on average.", "The bands have an overlap of 0.26 eV, against an overlap of 0.20 eV in r²SCAN with spin–orbit coupling. A narrow gap or an overlap can change much with the method, and these results with it.", "Within 0.3 eV of their bottom, the conduction bands have minima at a point near k = (0.4, 0, 0.42) (4 valleys) and at the zone-boundary point k = (0.5, 0, 0.5) (one valley, 0.06 eV higher). Here k is in the reciprocal axes of the conventional cell. Valleys with a barrier of under 15 meV between them count as one.", "If the real crystal has a gap, even HSE06 may leave it too narrow or closed, since the structure was relaxed without one, which can move the bonds that set it.", "The undoped crystal's own electrons and holes change the coefficient by 10 μV/K or more up to 10²⁰ per cm³ at 300 K, up to 10²⁰ at 600 K and up to 10²¹ at 900 K, and the second set's often at heavier doping and lower temperature too. Those values hang on the overlap, and on giving electrons and holes the same relaxation time.", "The undoped values hang on the overlap, and the coefficient above all on the assumption that electrons and holes have the same relaxation time.", "The highest power factor is sought among the dopings of 10¹⁷ to 10²¹ per cm³ that give the coefficient the carriers' own sign, and leave the Fermi level within 0.5 eV of the overlap. At 900 K it is still rising at one of those limits. At 300, 600 and 900 K its coefficient is under 100 μV/K in size, so the carriers' own conduction of heat would leave a poor thermoelectric."]}, "run_times": {"this_property": ["r²SCAN+SOC single point with band energies, 15 runs (12 atoms, 320 k-points): from 27 s (bands at 12 k-points) to 56 s (bands at 65 k-points) on 16 vCPUs, summing to 11 min.", "Gaussian-process model of a hybrid's correction to the bands, 4 runs: 3 to 4 s each on 4 vCPUs, summing to 14 s.", "HSE06+SOC single point with band energies, 7 runs (12 atoms, 45 k-points, bands at 6 k-points, light settings): 5.0 to 6.2 min each on 32 vCPUs (AMD EPYC), summing to 40 min.", "BoltzTraP2, band interpolation and Boltzmann transport (12 atoms, 9 bands, 664 irreducible k-points): 25 s on 4 vCPUs (AMD EPYC).", "BoltzTraP2, band interpolation and search for valleys (12 atoms, 9 bands, 664 irreducible k-points): 22 s on 4 vCPUs (AMD EPYC).", "Together these used 24 vCPU-hours."]}}